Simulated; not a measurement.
{"formula": "GaP", "space_group": "F-43m", "property": "the optical frequencies, with the atoms that move in each", "method": {"name": "lattice dynamics at Γ, starting from the crystal as relaxed in HSE06", "program": "our DFT code", "run_in": "HSE06", "as_run": ["Our DFT code calculated the vibrations at Γ by perturbation theory in HSE06, for the relaxed crystal."], "in_general": "The harmonic frequencies at the zone centre of the primitive cell are calculated in the ground state's own method and magnetic order, for a metal or an insulator. They leave out the longitudinal shift, anharmonicity and the rest of the zone, so they can't show that a crystal is stable. Against 15 or more crystals' measurements, r²SCAN's and HSE06's highest frequency was typically 2 or 3% off, more if soft. Our DFT code gives the force constants, or VASP the forces on displaced atoms, from which our own scripts take them. The scripts impose the crystal's symmetry and the acoustic sum rule, and find the modes."}, "notes": ["Our DFT code calculated the vibrations at Γ by perturbation theory in HSE06, for the relaxed crystal."], "structure": {"cell": {"a": 5.467}, "sites": [["Ga", "4a", 0, 0, 0], ["P", "4c", 0.25, 0.25, 0.25]], "relaxed_in": "HSE06", "starting_structure": "a measured one from the Crystallography Open Database"}, "values": {"lowest_optical_vibration_at_Γ_in_cm⁻¹": 362, "highest_vibration_at_Γ_without_the_longitudinal_shift_in_cm⁻¹": 362}, "notes_on_the_results": {"notes": ["Optical vibrations at Γ in cm⁻¹: 362 (×3). Its kinetic energy is 69% P and 31% Ga. In a polar crystal these are the transverse frequencies.", "Each element's frequency in cm⁻¹, if one of its atoms moved in every primitive cell, all in step, with the other atoms held, as a root mean square over sites and directions: Ga 201 and P 302. That leaves out the forces between an atom and its own copies, the nearest 3.9 Å away, so an atom that moved alone could be far faster. The root mean square of all the frequencies at Γ, with the three acoustic ones as zero, is 256 cm⁻¹."]}, "run_times": {"this_calculation": ["Our DFT code, HSE06 DFPT Γ-point phonons with their ground state (2 atoms, 7×7×7 k-mesh): 28 s on 16 vCPUs (Intel Xeon)."]}}